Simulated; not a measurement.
{"formula": "Sc3CrO6", "space_group": "R-3", "property": "magnetic ordering temperature, exchange couplings and magnons", "method": {"name": "r²SCAN+U (U = 1 eV on Cr) fit to collinear orders' energies, with a classical Monte Carlo", "program": "The DFT code and UppASD 6.0.2", "known_error": "On oxides and fluorides with a U it was mostly too low, and came within a quarter of the measured ordering temperature for 7 of 9 in our first test but only 1 of 11 in a second, where it gave 0.1 to 2 times the measured one, and it was far too high for a ferromagnetic iodide."}, "notes": ["These values belong to the calculated collinear order, which may well not be the real one, and another order would have others.", "The couplings are from the energies of collinear orders, with the relaxed crystal held. 13 runs were made, in cells of up to 40 atoms. The k-meshes have 24 to 54 points.", "The model leaves out anisotropy, which can hold a collinear order against a small gain.", "The Curie–Weiss temperature is much rougher than an ordering temperature, and can have the wrong sign where couplings compete.", "A coupling's neighbours are the number of such pairs that an atom of its first site has, on average.", "With the same couplings, quantum spins S would have mean-field and Curie–Weiss temperatures (S + 1)/S times as large as these classical ones.", "With a U the couplings and magnons may still be too strong. Classical spins order too low, which can hide that in the temperature.", "An element's sites are numbered as they come in the structure.", "The remaining notes are on the crystal's structure and ground state.", "In our tests on oxides, the gap in r²SCAN with a U missed measured ones by 0.5 eV on average, and was about as often too wide as too narrow.", "r²SCAN+U can choose the wrong magnetic order, or give one to a crystal that really has none."], "caution": "Some of these results are doubtful; see the notes after them.", "values": {"curie_temperature_K": null, "mean_field_temperature_K": null, "curie_weiss_temperature_K": 0.052, "model_keeps_the_order": false, "magnon_bandwidth_meV": null, "mean_spins_with_what_they_induce_μB": {"Cr1": 3.0, "Cr2": 3.0}, "chief_couplings": [{"pair": "Cr1–Cr2", "distance_Å": 5.11, "neighbours": 2, "J_meV": 0.08}, {"pair": "Cr1–Cr2", "distance_Å": 5.34, "neighbours": 6, "J_meV": 0.06}, {"pair": "Cr1–Cr1", "distance_Å": 6.11, "neighbours": 6, "J_meV": -0.1}, {"pair": "Cr1–Cr1", "distance_Å": 8.49, "neighbours": 6, "J_meV": 0.0}, {"pair": "Cr2–Cr2", "distance_Å": 6.11, "neighbours": 6, "J_meV": -0.08}, {"pair": "Cr2–Cr2", "distance_Å": 8.49, "neighbours": 6, "J_meV": 0.0}]}, "structure": {"cell": {"a": 8.773, "c": 10.225}, "sites": [["Sc", "18f", 0.0426, 0.2673, 0.2051], ["Cr", "3a", 0, 0, 0], ["Cr", "3b", 0, 0, 0.5], ["O", "18f", 0.0247, 0.2087, 0.4009], ["O", "18f", 0.0274, 0.1867, 0.8784]], "relaxed_in": "r²SCAN+U (U = 1 eV on Cr)", "starting_structure": "a calculated one from the Alexandria database"}, "ground_state": {"method": "r²SCAN+U", "program": "dft", "energy_above_hull_meV_per_atom": 0, "magnetic_order": "ferromagnetic", "kind_of_order_is_decided_in_this_method": false}, "notes_on_the_results": {"notes": ["They are fitted to E = −Σ J e·e over pairs of unit vectors, so a positive J favours parallel spins. There are 6 couplings, out to 8.5 Å, which take in those of longer bonds. The fit misses the energies by 0.00 meV per spin, where those energies span 0.78 meV per spin. One of the orders lies 0.25 meV per spin below the calculated order.", "All of one atom's couplings add up to: Cr1 −0.06, Cr2 +0.09 meV.", "Cooled in UppASD, the model ends in another collinear order, 0.25 meV per spin below this order. That gain is 97.4% of the cooled state's energy. In that state the Cr1–Cr1 pairs at 6.11 Å that are parallel in this order have a mean cosine of −1.00, and the Cr2–Cr2 pairs at 6.11 Å that are parallel in this order have a mean cosine of −1.00.", "In a classical Monte Carlo (UppASD) the cooled state orders at 1.5 K, against 2.2 K in mean field. Since that state isn't the collinear order that was calculated, neither of its temperatures is given as a value. In one direction the order has next to no stiffness, so the Monte Carlo's figure depends much on the shape of the sample that was simulated, and isn't given as a value.", "The remaining notes are on the crystal's structure and ground state.", "The magnetic order is undecided, since the lowest states are too close to rank with confidence.", "The gap depends on the order: in r²SCAN+U and on the same k-points, another state, with opposed spins and no net moment, has a gap that is 0.24 eV wider."]}, "run_times": {"this_property": ["r²SCAN+U single point, 11 runs (40 atoms, spin-polarised): from 11 s (3×3×3 k-mesh) to 25 s (24 k-points) on 16 vCPUs (AMD EPYC), summing to 3.2 min.", "r²SCAN+U single point, 2 runs (20 atoms, 54 k-points, spin-polarised): 18 to 19 s each on 4 vCPUs (AMD EPYC).", "UppASD, classical Heisenberg Monte Carlo temperature scan with the model's ground state (2 spins and 20 couplings per cell, supercells of some thousands of spins): 15 s on 16 vCPUs (Intel Xeon).", "Together these used 57 vCPU-minutes."]}}